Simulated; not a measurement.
{"what": "The passage of one Fe atom through monolayer GaSe with one Se vacancy in the upper face.", "series": ["Metals through monolayer GaSe with one Se vacancy in the upper face (the metal changes)", "Fe through openings in monolayer GaSe (the opening changes)", "Fe through sheets with one chalcogen vacancy in the upper face (the sheet changes)"], "method": "Plane-wave PAW DFT in our DFT code, with a smooth cutoff about 510 eV, Gaussian smearing of 0.01 eV, a dipole correction and a search for lower electronic states at each minimum and top. Structures, and every value that names no other method, are from r²SCAN+rVV10 on Γ alone, at its own lattice constant. The values of HSE06+rVV10, rev-vdW-DF2, RPBE are single points at those structures, and not their own minima or saddles. HSE06's rVV10 has our DFT code's own fitted damping. RPBE has no dispersion. Each value under energies includes the change that r²SCAN+rVV10 gave on a Γ-centred 3×3 k-mesh. The periodic cell is neutral, with one guest, and the sheet free-standing, with no substrate, metal film or field. Energies are static, with no zero-point or thermal terms, and with collinear spin and no spin–orbit coupling.", "search": "The learned potential PET-MAD-S 1.6 proposed the structures: it dropped the atom on up to ten spots of each face (or of one, where they're alike) and put it at 16 random places in the sheet, all within 2.8 Å of the defect's middle, and relaxed 4 ways through, of which 1 had its minima relaxed in DFT. The minima and tops given here were then relaxed in r²SCAN+rVV10, with every atom free and the cell fixed, the tops by a climbing elastic band. The atom was also dropped into the widest channel in r²SCAN+rVV10 itself. The path is the lowest over all those hops, which may be joined through copies by symmetry. Hops that looked far lower than the highest weren't climbed. No path was tried on which the atom stays behind in place of one of the sheet's, so a lower route may exist.", "lab_check": "The barriers are unchecked, as we found no measured one for a metal's passage through a known opening. Against related measurements, mostly on supported sheets or bulk crystals, r²SCAN+rVV10 missed two of our marks. Taking a top under the free atom's energy plus 0.3 eV as passable, it gave 4 of 5 reported outcomes (3 of them inferred with DFT's help), but not the only one that was blocked, Au at bilayer silica. For K on graphene it gave a binding 46% (0.46 eV) stronger, and a height just over 7% lower, than those on graphite, against marks of 25% and 7%. It met our marks on 6 bond lengths in graphene's holes (1.2% off on average; 4 are EXAFS fits of N-doped carbon powders) and on adatoms' sites and magnetism (5 of 6 right, but not Co's site).", "known_errors": "The search can miss a lower path or minimum. A second one, with other random starts and twice the effort, moved 5 of 58 random cases' barriers by over 0.1 eV: one down by 0.4 eV (53%), and four up by 8 to 14%. Another learned potential led DFT to a barrier over 0.1 eV lower in 2 of 27 (by 4 to 5%), and to such a deeper minimum in 1 of 28 (by 7% of its binding). Cells about twice as large moved 10 barriers by 0.05 eV on average (1.5% of their mean, but 45% of the smallest), and their binding energies by up to 7%, though the cases that depend most on the k-mesh weren't among them. In 4 cases VASP, on the same structures, differed by up to 0.02 eV in the barrier (at most 8%) and up to 0.13 eV in the binding energy (29% of that one).", "definitions": "A minimum counts if the guest has pulled none of the sheet's atoms from its place and lies within 3.6 Å of the defect's axis, or else only where no other was found. A landing is the lowest such one that an atom dropped from that side relaxed into, which can lie within the sheet, or at which the proposed paths stopped at over 2.9 Å from the middle on that side, if the way from there has the same top. A barrier is the path's top over that landing, so it leaves out the energy to get away again afterwards. The binding energy is the free atom's and the empty sheet's, less that of the deepest minimum that counts, which needn't lie on the path. A height is over the sheet's middle plane, as that lies about the atom. The solid metal is bcc Fe. An atom is out of its place if it has lost over half of its bonds or, except at a landing, if the guest has taken its site. Such exchanges weren't searched for, and can lie much deeper.", "empty_sheet": {"cell": "Ga32Se31", "unstrained_lattice_constant_A": 3.751, "faces_are_alike": false, "widest_straight_channel_radius_to_the_nuclei_A": 2.03, "cell_moment_muB": {"r²SCAN+rVV10": 0.0, "HSE06+rVV10": 0.0, "rev-vdW-DF2": 0.0, "RPBE": 0.0}, "highest_filled_and_lowest_empty_level_from_the_upper_vacuum_eV": {"r²SCAN+rVV10": [-5.81, -3.96], "HSE06+rVV10": [-6.02, -3.8]}, "about": "This is the lowest form that was found from starts near the plain cut. One whose atoms have hopped to other sites could be lower.", "largest_move_as_the_opening_relaxed_A": 0.32}, "free_atom_moment_muB": {"r²SCAN+rVV10": 4.0, "HSE06+rVV10": 4.0, "rev-vdW-DF2": 4.0, "RPBE": 4.0}, "outcome": "A trap lies on the path, out of which the atom has to climb about 2.6 eV in r²SCAN+rVV10, more than the barrier from above. On the way from below the atom meets a trap, out of which it has to climb about 1.9 eV in r²SCAN+rVV10, more than the barrier from that side.", "energies": {"barrier_from_above_eV": {"r²SCAN+rVV10": 1.31, "HSE06+rVV10": 1.3, "rev-vdW-DF2": 0.98, "RPBE": 1.06}, "barrier_from_below_eV": {"r²SCAN+rVV10": 0.2, "HSE06+rVV10": 0.0, "rev-vdW-DF2": 0.27, "RPBE": 0.31}, "binding_energy_eV": {"r²SCAN+rVV10": 4.53, "HSE06+rVV10": 3.48, "rev-vdW-DF2": 4.58, "RPBE": 3.86}, "top_over_the_free_atom_eV": {"r²SCAN+rVV10": -1.9, "HSE06+rVV10": -1.08, "rev-vdW-DF2": -2.13, "RPBE": -1.41}, "top_over_the_deepest_minimum_eV": {"r²SCAN+rVV10": 2.64, "HSE06+rVV10": 2.4, "rev-vdW-DF2": 2.45, "RPBE": 2.45}, "deepest_minimum_over_the_solid_metal_eV": {"r²SCAN+rVV10": 0.35}, "top_over_the_solid_metal_eV": {"r²SCAN+rVV10": 2.99}}, "agreement": {"barrier_from_above": "The 4 functionals span 0.33 eV (25% of r²SCAN+rVV10's value), and agree on the sign.", "binding_energy": "The 4 functionals span 1.10 eV (24% of r²SCAN+rVV10's value), and agree on the sign.", "top_over_the_free_atom": "The 4 functionals span 1.05 eV (55% of r²SCAN+rVV10's value), and agree on the sign."}, "landing_from_above": {"height_A": 2.56, "nearest_neighbours_A": {"Ga": [2.41, 2.41, 2.46]}, "guest_hirshfeld_moment_muB": 2.59, "guest_bader_charge_e": 0.11, "largest_move_of_a_sheet_atom_A": 0.21, "cell_moment_muB": {"r²SCAN+rVV10": 2.0, "HSE06+rVV10": 2.0, "rev-vdW-DF2": 2.0, "RPBE": 2.0}, "highest_filled_and_lowest_empty_level_from_the_upper_vacuum_eV": {"r²SCAN+rVV10": [-5.1, -3.86], "HSE06+rVV10": [-5.55, -3.72]}}, "landing_from_below": {"height_A": -2.33, "nearest_neighbours_A": {"Se": [2.37, 2.37, 2.39], "Ga": [2.42, 2.42, 2.46]}, "guest_hirshfeld_moment_muB": 2.25, "guest_bader_charge_e": 0.4, "largest_move_of_a_sheet_atom_A": 0.34, "cell_moment_muB": {"r²SCAN+rVV10": 2.0, "HSE06+rVV10": 2.0, "rev-vdW-DF2": 2.0, "RPBE": 2.0}, "highest_filled_and_lowest_empty_level_from_the_upper_vacuum_eV": {"r²SCAN+rVV10": [-5.14, -4.2], "HSE06+rVV10": [-5.46, -4.06]}}, "deepest_minimum": {"height_A": 0.19, "nearest_neighbours_A": {"Ga": [2.32, 2.32, 2.32, 2.48, 2.48, 2.49]}, "guest_hirshfeld_moment_muB": 1.96, "guest_bader_charge_e": 0.0, "largest_move_of_a_sheet_atom_A": 0.2, "cell_moment_muB": {"r²SCAN+rVV10": 2.0, "HSE06+rVV10": 2.0, "rev-vdW-DF2": 2.0, "RPBE": 2.0}, "highest_filled_and_lowest_empty_level_from_the_upper_vacuum_eV": {"r²SCAN+rVV10": [-5.28, -4.08], "HSE06+rVV10": [-5.59, -3.69]}}, "top_of_the_path": {"height_A": -1.31, "nearest_neighbours_A": {"Ga": [2.35, 2.35, 2.39], "Se": [2.5, 2.53, 2.53]}, "guest_hirshfeld_moment_muB": 2.4, "guest_bader_charge_e": 0.46, "largest_move_of_a_sheet_atom_A": 0.25, "cell_moment_muB": {"r²SCAN+rVV10": 2.0, "HSE06+rVV10": 2.0, "rev-vdW-DF2": 2.0, "RPBE": 2.0}, "highest_filled_and_lowest_empty_level_from_the_upper_vacuum_eV": {"r²SCAN+rVV10": [-5.18, -4.27], "HSE06+rVV10": [-5.19, -4.12]}, "energy_of_bending_the_sheet_alone_eV": 0.87}, "path": {"about": "From above to below, in r²SCAN+rVV10, without the finer mesh. Energies count from the landing from above, and the images' include the smearing's entropy.", "steps": [{"minimum_eV": 0.0, "height_A": 2.56, "nearest_neighbours_A": {"Ga": [2.41, 2.41, 2.46]}}, {"hop": "climbed", "top_eV": 0.61, "images_height_A": [2.56, 2.09, 1.3, 0.31, 0.19], "images_eV": [0.0, 0.19, 0.61, -0.78, -1.27], "images_cell_moment_muB": [2.0, 2.0, 2.0, 2.0, 2.0]}, {"minimum_eV": -1.27, "height_A": 0.19, "nearest_neighbours_A": {"Ga": [2.32, 2.32, 2.32, 2.48, 2.48, 2.49]}}, {"hop": "climbed", "top_eV": 0.85, "images_height_A": [0.19, 0.14, -0.13, -0.31, -0.44, -0.03, 0.2, 0.28, 0.28], "images_eV": [-1.27, -1.19, 0.06, 0.85, 0.78, 0.67, 0.4, 0.21, 0.03], "images_cell_moment_muB": [2.0, 2.0, 2.0, 2.0, 2.0, 2.0, 2.0, 4.0, 4.0]}, {"minimum_eV": 0.03, "height_A": 0.28, "nearest_neighbours_A": {"Se": [2.36, 2.55], "Ga": [2.44, 2.47]}}, {"hop": "climbed", "top_eV": 1.35, "images_height_A": [0.28, 0.26, 0.22, 0.06, -0.36, -0.54, -0.74, -1.31, -2.33], "images_eV": [0.03, 0.16, 0.38, 0.56, 0.8, 0.8, 1.07, 1.35, 1.09], "images_cell_moment_muB": [4.0, 4.0, 2.0, 2.0, 2.0, 2.0, 2.0, 2.0, 2.0]}, {"minimum_eV": 1.09, "height_A": -2.33, "nearest_neighbours_A": {"Se": [2.37, 2.37, 2.39], "Ga": [2.42, 2.42, 2.46]}}], "crosses_this_far_from_the_axis_A": 2.0}, "structures": {"about": "Cartesian positions in Å, from r²SCAN+rVV10, of the guest and of 24 of the sheet's atoms about its way.", "cell": [[15.003, 0.0, 0.0], [-7.501, 12.993, 0.0], [0.0, 0.0, 19.0]], "empty": ["Ga -1.61 0.93 1.16", "Ga -1.81 1.04 -1.29", "Se 0.00 0.00 -2.59", "Se -1.82 3.13 2.33", "Se -1.87 3.25 -2.37", "Ga 0.00 -1.85 1.16", "Ga 0.00 -2.09 -1.29", "Se 1.80 -3.14 2.33", "Se 1.88 -3.25 -2.37", "Ga 1.61 0.93 1.16", "Ga 1.81 1.04 -1.29", "Se 3.62 0.01 2.33", "Se 3.75 -0.01 -2.37", "Ga 0.00 4.33 1.22", "Se 1.82 3.13 2.33", "Se 1.87 3.25 -2.37", "Ga -5.58 1.08 1.24", "Se -3.62 0.01 2.33", "Se -3.75 -0.01 -2.37", "Ga -1.85 -5.37 1.24", "Ga -3.75 -2.16 1.22", "Ga -3.76 -2.17 -1.21", "Se -1.80 -3.14 2.33", "Se -1.88 -3.25 -2.37"], "landing_from_above": ["Fe -0.11 -0.06 2.48", "Ga -1.76 1.06 1.13", "Ga -1.86 1.08 -1.30", "Se 0.00 0.00 -2.48", "Se -1.86 3.23 2.36", "Se -1.88 3.28 -2.40", "Ga 0.04 -2.05 1.14", "Ga 0.01 -2.15 -1.29", "Se 1.86 -3.23 2.36", "Se 1.90 -3.26 -2.40", "Ga 1.70 0.99 1.21", "Ga 1.84 1.07 -1.23", "Se 3.68 -0.01 2.37", "Se 3.75 -0.01 -2.37", "Ga 0.00 4.34 1.22", "Se 1.83 3.20 2.37", "Se 1.87 3.25 -2.37", "Ga -5.60 1.09 1.24", "Se -3.66 0.01 2.36", "Se -3.77 -0.01 -2.40", "Ga -1.86 -5.40 1.24", "Ga -3.72 -2.15 1.22", "Ga -3.74 -2.16 -1.22", "Se -1.82 -3.19 2.36", "Se -1.89 -3.26 -2.39"], "landing_from_below": ["Fe -1.88 -1.08 -2.43", "Ga -1.60 1.03 1.17", "Ga -1.78 1.04 -1.29", "Se 0.16 0.09 -2.81", "Se -1.83 3.19 2.38", "Se -1.88 3.25 -2.36", "Ga 0.09 -1.90 1.17", "Ga 0.02 -2.06 -1.29", "Se 1.85 -3.18 2.39", "Se 1.87 -3.25 -2.36", "Ga 1.49 0.86 1.21", "Ga 1.82 1.05 -1.23", "Se 3.59 0.00 2.33", "Se 3.75 0.00 -2.33", "Ga 0.00 4.34 1.24", "Se 1.80 3.11 2.33", "Se 1.88 3.25 -2.33", "Ga -5.56 1.08 1.25", "Se -3.58 0.01 2.31", "Se -3.94 0.07 -2.64", "Ga -1.84 -5.35 1.25", "Ga -3.73 -2.15 1.18", "Ga -3.75 -2.16 -1.26", "Se -1.78 -3.11 2.31", "Se -1.91 -3.45 -2.64"], "deepest_minimum": ["Fe 0.08 -0.04 0.01", "Ga -1.61 0.93 1.27", "Ga -1.74 1.01 -1.33", "Se 0.02 -0.01 -2.78", "Se -1.84 3.16 2.35", "Se -1.87 3.24 -2.36", "Ga -0.06 -1.97 1.31", "Ga -0.04 -2.10 -1.37", "Se 1.81 -3.20 2.35", "Se 1.87 -3.26 -2.37", "Ga 1.68 1.04 1.30", "Ga 1.80 1.08 -1.38", "Se 3.67 0.03 2.35", "Se 3.76 0.01 -2.37", "Ga 0.00 4.32 1.22", "Se 1.86 3.22 2.39", "Se 1.88 3.29 -2.41", "Ga -5.59 1.09 1.24", "Se -3.66 0.01 2.35", "Se -3.74 0.00 -2.37", "Ga -1.86 -5.40 1.23", "Ga -3.74 -2.16 1.22", "Ga -3.75 -2.17 -1.21", "Se -1.86 -3.22 2.40", "Se -1.91 -3.27 -2.41"], "top_of_the_path": ["Fe -1.84 -1.06 -1.39", "Ga -1.50 1.05 1.20", "Ga -1.81 1.29 -1.31", "Se 0.00 0.00 -2.70", "Se -1.86 3.23 2.41", "Se -1.88 3.37 -2.43", "Ga 0.16 -1.82 1.20", "Ga 0.21 -2.22 -1.30", "Se 1.87 -3.22 2.41", "Se 1.98 -3.31 -2.43", "Ga 1.41 0.81 1.16", "Ga 1.74 1.01 -1.26", "Se 3.56 0.00 2.32", "Se 3.73 -0.01 -2.33", "Ga -0.01 4.34 1.26", "Se 1.78 3.09 2.32", "Se 1.85 3.23 -2.34", "Ga -5.56 1.09 1.24", "Se -3.56 0.04 2.28", "Se -3.84 0.02 -2.49", "Ga -1.84 -5.36 1.24", "Ga -3.70 -2.14 1.19", "Ga -3.91 -2.26 -1.26", "Se -1.74 -3.10 2.28", "Se -1.91 -3.33 -2.49"]}, "run_times": ["relaxation with r²SCAN+rVV10 in our DFT code (4 atoms): 10 s on 8 vCPUs (AMD EPYC).", "starting structures, relaxed by the learned potential PET-MAD-S 1.6 (63 atoms): 33 s on 4 vCPUs (AMD EPYC).", "r²SCAN+rVV10 relaxations in our DFT code, with searches for lower electronic states, 23 runs (63 to 64 atoms): 45 to 2,297 s each on 16 vCPUs (AMD EPYC, Intel Xeon).", "a search for resting places and paths, by the learned potential PET-MAD-S 1.6 (64 atoms): 694 s on 8 vCPUs (AMD EPYC).", "r²SCAN+rVV10 climbing elastic band in our DFT code, with a search for lower electronic states at its top, 3 runs (64 atoms): 2,257 to 3,263 s each on 16 vCPUs (AMD EPYC, Intel Xeon).", "single points in our DFT code, with searches for lower electronic states, by r²SCAN+rVV10, rev-vdW-DF2, RPBE, 6 runs (1 to 64 atoms): 396 to 2,692 s each on 16 vCPUs (AMD EPYC, Intel Xeon).", "HSE06+rVV10 single point in our DFT code, started from r²SCAN+rVV10's, with searches for lower electronic states, 4 runs (64 atoms): 36 to 55 s each on one H100.", "single points in our DFT code, with searches for lower electronic states, by r²SCAN+rVV10 (63 atoms): 37 s on 16 vCPUs (AMD EPYC).", "HSE06+rVV10 single point in our DFT code, started from r²SCAN+rVV10's, with searches for lower electronic states (1 atoms): 28 s on one H200.", "HSE06+rVV10 single point in our DFT code, started from r²SCAN+rVV10's, with searches for lower electronic states (63 atoms): 456 s on 16 vCPUs (AMD EPYC).", "r²SCAN+rVV10 relaxation of the solid metal in our DFT code (1 atoms): 9 s on 8 vCPUs (AMD EPYC)."]}